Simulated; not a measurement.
{"formula": "K2BaZn2S4", "space_group": "C2/m", "property": "band gap", "method": {"name": "HSE06, without phonons or spin–orbit coupling, but for the values that name the coupling", "program": "dft", "known_error": "In our tests on 150 semiconductors to which it gave 1 to 4 eV, HSE06 missed the measured gap by 0.3 eV on average, and was up to about 1 eV too narrow in ionic ones."}, "notes": ["Coordinates of k are in the reciprocal axes of the conventional cell."], "structure": {"cell": {"a": 16.427, "b": 4.058, "c": 8.485, "beta": 119.51}, "sites": [["K", "4i", 0.1166, 0, 0.5764], ["Ba", "2a", 0, 0, 0], ["Zn", "4i", 0.3289, 0, 0.0382], ["S", "4i", 0.2195, 0, 0.148], ["S", "4i", 0.4815, 0, 0.2557]], "relaxed_in": "r²SCAN+rVV10", "starting_structure": "a calculated one from the Alexandria database"}, "values": {"band_gap_eV": 3.11, "gap_type": "indirect", "valence_top_at": "zone-boundary point k = (1, 0, −0.5)", "conduction_bottom_at": "Γ", "least_direct_gap_eV": 3.17, "least_direct_gap_at": "Γ", "band_gap_with_spin_orbit_eV": 3.11}, "ground_state": {"method": "r²SCAN+rVV10", "program": "dft", "energy_above_hull_meV_per_atom": 55, "band_gap_eV": 2.42, "magnetic_order": "none"}, "notes_on_the_results": {"notes": ["Spin–orbit coupling doesn't change the gap in r²SCAN on this structure, and so is taken not to change HSE06's."]}, "run_times": {"this_property": ["HSE06 single point with band energies (9 atoms, 48 k-points, bands at 3 k-points): 20 s on 16 vCPUs (Intel Xeon).", "r²SCAN single point, 2 runs (9 atoms): 9 s (48 k-points) and 24 s (200 k-points) on 4 vCPUs (Intel Xeon).", "r²SCAN single point with band energies (9 atoms, 48 k-points, bands at 99 k-points): 13 s on 16 vCPUs (Intel Xeon).", "r²SCAN single point with band energies (9 atoms, 48 k-points, bands at 20 k-points): 22 s on 4 vCPUs (Intel Xeon).", "r²SCAN+SOC single point with band energies (9 atoms, 48 k-points, with a search for the band edges over many further k-points): 21 s on 16 vCPUs (Intel Xeon).", "Together these used 18 vCPU-minutes.", "Of these, the runs added for a study of the band edges with spin–orbit coupling (methods run: r²SCAN, r²SCAN+SOC) used 13 vCPU-minutes.", "A calculation may also rest on runs that weren't added for it."]}}